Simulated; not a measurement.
{"formula": "GdAgSe2", "space_group": "I4_1md", "property": "Mössbauer parameters", "of": {"nucleus": "155Gd"}, "method": {"name": "r²SCAN+rVV10", "program": "dft", "known_error": "In our tests its isomer shifts missed 17 measured ones by 0.02 mm/s on average, of a range of 0.7."}, "notes": ["The parameters are for atoms at rest. Velocities are for the γ ray of 86.5 keV. The coupling is eQVzz, for the ground level's tabulated quadrupole moment Q of +1270 mb (Stone, IAEA, INDC(NDS)-0833, 2021).", "The isomer shift is against a source in SmPd₃, from the density at the nucleus by a straight line that is fitted to the measured shifts of 17 sites. Thirteen of those sites are in closely related silicides, and none is in an oxide. In our tests on three metals, Vzz was 0.4 to 1.6 times the measured one.", "Spin–orbit coupling is left out, which can move the gradients at and beside Gd. In our tests it moved some heavy elements' by next to nothing, and Bi's in Bi₂Se₃ by over half.", "The gradients are those of the magnetic state, whose order, uneven filling of the orbitals or slight distortion can give a site a gradient or an asymmetry that the structure's symmetry forbids.", "The remaining notes are on the crystal's structure and ground state.", "r²SCAN+rVV10 can choose the wrong magnetic order, or give one to a crystal that really has none."], "caution": "The crystal's structure or ground state is in some doubt; see the notes after the results.", "values": {"sites": {"Gd": {"isomer_shift_mm_per_s": 0.52, "quadrupole_coupling_mm_per_s": -0.82, "Vzz_1e21_V_per_m2": -1.86, "asymmetry": 0.68, "Vzz_axis": "along c (towards a neighbouring Se)"}}}, "structure": {"cell": {"a": 5.7, "c": 12.107}, "sites": [["Ag", "4a", 0, 0, 0], ["Gd", "4a", 0, 0, 0.4749], ["Se", "4a", 0, 0, 0.2359], ["Se", "4a", 0, 0, 0.712]], "relaxed_in": "r²SCAN+rVV10", "starting_structure": "a calculated one from the Materials Project"}, "ground_state": {"method": "r²SCAN+rVV10", "program": "dft", "energy_above_hull_meV_per_atom": 38, "magnetic_order": "antiferromagnetic"}, "notes_on_the_results": {"notes": ["No hyperfine field is given, since in our tests at Eu and Gd its contact part was 3 to 8 times the whole measured field.", "The remaining notes are on the crystal's structure and ground state.", "The crystal lies 38 meV per atom above another structure of this formula, one from Alexandria in space group P-42_1m.", "At its size, the gap in r²SCAN+rVV10 is typically 20 to 40% too narrow, by our tests, and can be under half the real one."]}, "run_times": {"this_property": ["r²SCAN+rVV10 single point with electric field gradients (16 atoms, 128 k-points, spin-polarised): 1.7 min on 16 vCPUs (AMD EPYC)."]}}